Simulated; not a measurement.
{"formula": "MnS2", "space_group": "C2/m", "property": "altermagnetism and spin splitting", "method": {"name": "r²SCAN+rVV10", "program": "dft", "known_error": "Its classing of a given order agreed with a second analysis for all 137 antiferromagnets in our tests, so it is as sure as the calculated order and structure."}, "notes": ["These values belong to the calculated collinear order, which may well not be the real one, and another order would have others.", "In the calculated order, spins are opposed in all of the Mn–Mn pairs at 3.28 Å and in none at 3.34 Å. The real crystal's pattern can be another.", "The remaining notes are on the crystal's structure and ground state.", "Without a U, the gap in r²SCAN+rVV10 of a compound with moments on an open d shell can be several times too narrow.", "r²SCAN+rVV10 can choose the wrong magnetic order, or give one to a crystal that really has none."], "structure": {"cell": {"a": 11.712, "b": 3.341, "c": 5.745, "beta": 99.41}, "sites": [["Mn", "4i", 0.2505, 0, 0.246], ["S", "4i", 0.1334, 0, 0.8766], ["S", "4i", 0.3624, 0, 0.6218]], "relaxed_in": "r²SCAN+rVV10", "starting_structure": "a calculated one from the Materials Project"}, "values": {"is_altermagnet": false, "largest_spin_moment_within_a_sphere_μB": 2.92}, "measured": ["Measured on MnS2 (pyrite, Pa-3): ordered moment 5 μB (for Mn).", "Measured on MnS2 (Pa-3): ordered moment 5 μB (for Mn, 4.2 K)."], "ground_state": {"method": "r²SCAN+rVV10", "program": "dft", "energy_above_hull_meV_per_atom": 0, "magnetic_order": "antiferromagnetic"}, "notes_on_the_results": {"notes": ["It isn't an altermagnet, since a translation takes one spin's atoms to the other's, which makes the two spins' bands the same at every k-point. None of the orders that were searched is one.", "The remaining notes are on the crystal's structure and ground state.", "The crystal's structure is within 0.1 Å of space group R-3m.", "The crystal's relaxation began in space group R-3m with 3 atoms in the primitive cell, and didn't keep that symmetry."]}}